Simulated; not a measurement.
{"formula": "Li2BeSiO4", "space_group": "Pc", "property": "effective masses", "method": {"name": "r²SCAN without spin–orbit coupling or phonons, as the bare bands' conductivity masses, averaged over each edge's carriers at 300 K", "program": "The DFT code and BoltzTraP2 26.3.1", "known_error": "We have no test on bands as narrow as its holes', whose masses depend strongly on the functional, and whose real carriers often hop as small polarons, while in our tests the electrons' masses of 12 semiconductors were 8% off HSE06's."}, "notes": ["A carrier's mass is the harmonic mean over directions.", "The distance to the next band is the least at one k-point, among the states within 0.1 eV of the edge.", "Coordinates of k are in the reciprocal axes of the conventional cell.", "The remaining notes are on the crystal's structure and ground state.", "The gap in r²SCAN is typically 20 to 30% too narrow, by our tests."], "values": {"electron_mass_mₑ": 0.58, "electron_masses_by_direction_mₑ": {"at 5° from a": 0.57, "along b": 0.58, "at 5° from the normal to the ab plane": 0.59}, "electron_density_of_states_mass_mₑ": 0.57, "effective_density_of_conduction_states_at_300_K_per_cm3": 1.1e+19, "conduction_bottom_at": "Γ", "distance_to_the_next_conduction_band_eV": 2.51, "hole_mass_mₑ": 3.6, "hole_masses_by_direction_mₑ": {"at 5° from c": 1.9, "at 5° from the normal to the bc plane": 5.3, "along b": 7.7}, "hole_density_of_states_mass_mₑ": 4.0, "effective_density_of_valence_states_at_300_K_per_cm3": 2e+20, "valence_top_at": "zone-boundary point k = (0.5, 0, −1)", "distance_to_the_next_valence_band_eV": 0.0}, "structure": {"cell": {"a": 4.691, "b": 4.933, "c": 7.675, "beta": 127.68}, "sites": [["Li", "2a", 0, 0.1649, 0], ["Li", "2a", 0.2525, 0.3243, 0.7523], ["Be", "2a", 0.5118, 0.1792, 0.5012], ["Si", "2a", 0.7609, 0.3209, 0.2501], ["O", "2a", 0.1371, 0.3006, 0.2805], ["O", "2a", 0.4536, 0.1423, 0.0341], ["O", "2a", 0.6398, 0.361, 0.7197], ["O", "2a", 0.8272, 0.1995, 0.4697]], "relaxed_in": "r²SCAN", "starting_structure": "a calculated one from the Materials Project"}, "ground_state": {"method": "r²SCAN", "program": "dft", "energy_above_hull_meV_per_atom": 0, "magnetic_order": "none"}, "run_times": {"this_property": ["r²SCAN single point with band energies, 5 runs (16 atoms, 72 k-points): from 9 s (bands at 109 k-points) to 14 s (bands at 299 k-points) on 16 vCPUs (AMD EPYC), summing to 54 s.", "BoltzTraP2, band interpolation and Boltzmann transport (16 atoms, 5 bands, 618 irreducible k-points): 7 s on 4 vCPUs (Intel Xeon).", "Together these used 15 vCPU-minutes."]}}